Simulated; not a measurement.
{"material": "Mg₀.₂₅Zn₀.₇₅O/Mg₀.₁₂₅Cd₀.₁₂₅Zn₀.₇₅O on GaN(10−10)", "family": "junctions of wurtzite nitrides and oxides", "design": {"substrate": "GaN", "face": "10-10", "first": "Mg0.25Zn0.75O", "second": "Mg0.125Cd0.125Zn0.75O"}, "junction": "Mg₀.₂₅Zn₀.₇₅O/Mg₀.₁₂₅Cd₀.₁₂₅Zn₀.₇₅O on GaN(10−10)", "substrate": "GaN", "face": "10-10", "method": "VASP. Each layer is strained to the substrate's lattice and relaxed in r²SCAN+rVV10. Its band edges are HSE06's, plus the shift that spin–orbit coupling gives the valence edge in r²SCAN. A superlattice of the two, relaxed in r²SCAN, lines them up. An alloy's conduction edge is the centre of its lowest unfolded valley.", "check_against_measurements": {"summary": "Against ten measured wurtzite junctions, all with GaN or ZnO as one side, changes in the barrier for holes were worse than predicting none. That comes from ScAlN on GaN, which missed a second-hand value (Jin et al., 2020, as quoted by Lonergan et al., 2026) by 0.79 eV. Our DFT code gives the same barrier within 0.01, and the cause is unchecked. Scandium was left out of these rules after that was seen. The other nine missed by 0.07 on average, where their measured barriers average only 0.11 and none is over 0.25, so they miss the bar too. Of four barriers for electrons, two came out at about half the measured value, and one at over twice it. Larger barriers are unchecked, and the gaps weren't scored.", "properties": {"barrier for electrons": {"bar": "missed, with only four measured junctions against the six needed, which were 0.18 eV off on barriers that average 0.33", "least_change_taken_as_resolved": "0.35 eV"}, "barrier for holes": {"bar": "missed, with an error in a change of 0.25 eV, or 0.09 without one junction with scandium, where predicting no change has 0.17 and the bar is half of that", "least_change_taken_as_resolved": "0.35 eV"}}, "failed": {"barrier for holes, counting one junction with scandium, which was then left out of the family": "an error in a change of 0.25 eV, against a bar of 0.09 and 0.17 for predicting no change"}}, "limits": "The atoms are at rest and the interfaces abrupt. Each layer is taken as coherent and uniform, whether or not it could be grown so. This method's gaps are mostly too small, by up to about 0.3 eV in cubic III–V compounds, 0.5 in cubic II–VI ones and 0.9 in ZnO, so it can close a narrow gap that is really open. An alloy's small cell can split its top valence bands without any strain, which lifts its valence edge. The small cell also mixes the valleys, so the conduction edge can lie 0.3 eV above the cell's lowest level, and is then uncertain by about 0.1.", "definition": "A barrier is the step in energy that a carrier meets in passing from the first layer into the second, as the mean of the superlattice's two interfaces. For electrons it is the second layer's conduction edge less the first's, and for holes the first layer's valence edge less the second's.", "barriers_eV": {"HSE06": {"electrons": -0.434, "holes": -0.189}, "HSE06 with spin–orbit coupling": {"electrons": -0.434, "holes": -0.185}}, "alignment_as_calculated": "of type I, with both carriers in the second layer, though its smaller barrier is near enough to zero for the method's error to change the type", "first_layer": {"material": "Mg0.25Zn0.75O", "cell": "one special quasirandom structure of 32 atoms", "unstrained_a_by_Vegards_law_A": 3.23, "mean_strain_in_plane_percent": -1.02, "strain_along_growth_axis_percent": 1.26, "mean_tensile_stress_in_plane_GPa": -1.5, "mean_bond_lengths_A": {"Mg–O": 1.955, "Zn–O": 1.969}, "band_gap_eV": {"HSE06": 3.037, "HSE06 with spin–orbit coupling": 3.029}, "HSE06_valleys_above_conduction_edge_eV": {"Γ": [0.0], "U": [4.52, 4.59, 4.55], "M": [5.1, 5.27, 5.13], "K": [6.23]}, "r2SCAN_splitting_of_top_two_valence_bands_by_strain_and_the_cells_low_symmetry_eV": 0.073, "structure_before_relaxing": {"cell_A": [[10.362, 0.0, 0.0], [0.0, 6.364, 0.0], [0.0, -3.182, 5.629]], "symbols": ["Mg", "O", "Zn", "O", "Zn", "O", "Mg", "O", "Zn", "O", "Zn", "O", "Zn", "O", "Zn", "O", "Zn", "O", "Zn", "O", "Zn", "O", "Zn", "O", "Mg", "O", "Zn", "O", "Mg", "O", "Zn", "O"], "positions_A": [[1.295, 0.0, 1.876], [3.238, 0.0, 1.876], [3.886, 1.591, 0.938], [0.648, 1.591, 0.938], [1.295, -1.591, 4.691], [3.238, -1.591, 4.691], [3.886, 0.0, 3.753], [0.648, 0.0, 3.753], [1.295, 3.182, 1.876], [3.238, 3.182, 1.876], [3.886, 4.773, 0.938], [0.648, 4.773, 0.938], [1.295, 1.591, 4.691], [3.238, 1.591, 4.691], [3.886, 3.182, 3.753], [0.648, 3.182, 3.753], [6.476, 0.0, 1.876], [8.419, 0.0, 1.876], [9.067, 1.591, 0.938], [5.829, 1.591, 0.938], [6.476, -1.591, 4.691], [8.419, -1.591, 4.691], [9.067, 0.0, 3.753], [5.829, 0.0, 3.753], [6.476, 3.182, 1.876], [8.419, 3.182, 1.876], [9.067, 4.773, 0.938], [5.829, 4.773, 0.938], [6.476, 1.591, 4.691], [8.419, 1.591, 4.691], [9.067, 3.182, 3.753], [5.829, 3.182, 3.753]]}, "structure_after_relaxing": {"cell_A": [[10.362, 0.0, 0.0], [0.0, 6.364, 0.0], [0.0, -3.182, 5.665]], "symbols": ["Mg", "O", "Zn", "O", "Zn", "O", "Mg", "O", "Zn", "O", "Zn", "O", "Zn", "O", "Zn", "O", "Zn", "O", "Zn", "O", "Zn", "O", "Zn", "O", "Mg", "O", "Zn", "O", "Mg", "O", "Zn", "O"], "positions_A": [[1.268, 0.003, 1.884], [3.229, 0.0, 1.921], [3.873, 1.57, 0.934], [0.661, 1.59, 0.929], [1.277, -1.586, 4.734], [3.254, -1.583, 4.737], [3.874, -0.006, 3.767], [0.677, 0.003, 3.747], [1.29, 3.184, 1.885], [3.268, 3.181, 1.906], [3.877, 4.794, 0.941], [0.665, 4.779, 0.928], [1.287, 1.589, 4.734], [3.266, 1.578, 4.737], [3.87, 3.183, 3.783], [0.668, 3.182, 3.755], [6.464, -0.007, 1.899], [8.447, -0.003, 1.91], [9.049, 1.601, 0.937], [5.849, 1.594, 0.93], [6.453, -1.592, 4.72], [8.433, -1.594, 4.737], [9.064, 0.002, 3.781], [5.833, 0.013, 3.764], [6.441, 3.188, 1.896], [8.406, 3.182, 1.908], [9.056, 4.76, 0.932], [5.852, 4.769, 0.92], [6.456, 1.598, 4.726], [8.418, 1.591, 4.738], [9.058, 3.176, 3.763], [5.847, 3.174, 3.754]]}}, "second_layer": {"material": "Mg0.125Cd0.125Zn0.75O", "cell": "one special quasirandom structure of 32 atoms", "unstrained_a_by_Vegards_law_A": 3.275, "mean_strain_in_plane_percent": -2.44, "strain_along_growth_axis_percent": 2.96, "mean_tensile_stress_in_plane_GPa": -3.6, "mean_bond_lengths_A": {"Cd–O": 2.152, "Mg–O": 1.952, "Zn–O": 1.97}, "band_gap_eV": {"HSE06": 2.415, "HSE06 with spin–orbit coupling": 2.411}, "HSE06_valleys_above_conduction_edge_eV": {"Γ": [0.0], "U": [4.63, 4.73, 4.67], "M": [5.01, 5.22, 5.04], "K": [6.53]}, "r2SCAN_splitting_of_top_two_valence_bands_by_strain_and_the_cells_low_symmetry_eV": 0.152, "structure_before_relaxing": {"cell_A": [[10.362, 0.0, 0.0], [0.0, 6.364, 0.0], [0.0, -3.182, 5.757]], "symbols": ["Mg", "O", "Cd", "O", "Cd", "O", "Zn", "O", "Zn", "O", "Zn", "O", "Zn", "O", "Zn", "O", "Zn", "O", "Zn", "O", "Zn", "O", "Zn", "O", "Zn", "O", "Mg", "O", "Zn", "O", "Zn", "O"], "positions_A": [[1.295, 0.0, 1.919], [3.238, 0.0, 1.919], [3.886, 1.591, 0.96], [0.648, 1.591, 0.96], [1.295, -1.591, 4.798], [3.238, -1.591, 4.798], [3.886, 0.0, 3.838], [0.648, 0.0, 3.838], [1.295, 3.182, 1.919], [3.238, 3.182, 1.919], [3.886, 4.773, 0.96], [0.648, 4.773, 0.96], [1.295, 1.591, 4.798], [3.238, 1.591, 4.798], [3.886, 3.182, 3.838], [0.648, 3.182, 3.838], [6.476, 0.0, 1.919], [8.419, 0.0, 1.919], [9.067, 1.591, 0.96], [5.829, 1.591, 0.96], [6.476, -1.591, 4.798], [8.419, -1.591, 4.798], [9.067, 0.0, 3.838], [5.829, 0.0, 3.838], [6.476, 3.182, 1.919], [8.419, 3.182, 1.919], [9.067, 4.773, 0.96], [5.829, 4.773, 0.96], [6.476, 1.591, 4.798], [8.419, 1.591, 4.798], [9.067, 3.182, 3.838], [5.829, 3.182, 3.838]]}, "structure_after_relaxing": {"cell_A": [[10.362, 0.0, 0.0], [0.0, 6.364, 0.0], [0.0, -3.182, 5.84]], "symbols": ["Mg", "O", "Cd", "O", "Cd", "O", "Zn", "O", "Zn", "O", "Zn", "O", "Zn", "O", "Zn", "O", "Zn", "O", "Zn", "O", "Zn", "O", "Zn", "O", "Zn", "O", "Mg", "O", "Zn", "O", "Zn", "O"], "positions_A": [[1.203, -0.018, 1.988], [3.155, -0.093, 2.054], [3.941, 1.6, 0.981], [0.584, 1.587, 1.108], [1.236, -1.592, 4.917], [3.408, -1.581, 4.758], [3.909, 0.042, 3.843], [0.582, 0.121, 3.809], [1.212, 3.212, 1.972], [3.178, 3.301, 2.057], [3.839, 4.791, 0.972], [0.651, 4.788, 0.921], [1.278, 1.584, 4.89], [3.275, 1.594, 4.91], [3.905, 3.152, 3.857], [0.582, 3.054, 3.804], [6.514, -0.036, 1.966], [8.476, -0.053, 1.969], [8.971, 1.586, 0.98], [6.116, 1.585, 0.924], [6.503, -1.591, 4.833], [8.488, -1.597, 4.888], [8.994, 0.031, 3.871], [5.891, 0.01, 3.836], [6.497, 3.211, 1.966], [8.455, 3.209, 1.973], [9.054, 4.75, 0.932], [5.824, 4.773, 0.941], [6.434, 1.592, 4.894], [8.396, 1.586, 4.924], [8.992, 3.141, 3.865], [5.886, 3.172, 3.84]]}}, "superlattice_before_relaxing": {"cell_A": [[10.362, 0.0, 0.0], [0.0, 6.364, 0.0], [0.0, 0.0, 23.01]], "symbols": ["Mg", "O", "Zn", "O", "Zn", "O", "Mg", "O", "Zn", "O", "Zn", "O", "Zn", "O", "Zn", "O", "Zn", "O", "Zn", "O", "Zn", "O", "Zn", "O", "Mg", "O", "Zn", "O", "Mg", "O", "Zn", "O", "Mg", "O", "Zn", "O", "Zn", "O", "Mg", "O", "Zn", "O", "Zn", "O", "Zn", "O", "Zn", "O", "Zn", "O", "Zn", "O", "Zn", "O", "Zn", "O", "Mg", "O", "Zn", "O", "Mg", "O", "Zn", "O", "Mg", "O", "Cd", "O", "Cd", "O", "Zn", "O", "Zn", "O", "Zn", "O", "Zn", "O", "Zn", "O", "Zn", "O", "Zn", "O", "Zn", "O", "Zn", "O", "Zn", "O", "Mg", "O", "Zn", "O", "Zn", "O", "Mg", "O", "Cd", "O", "Cd", "O", "Zn", "O", "Zn", "O", "Zn", "O", "Zn", "O", "Zn", "O", "Zn", "O", "Zn", "O", "Zn", "O", "Zn", "O", "Zn", "O", "Mg", "O", "Zn", "O", "Zn", "O"], "positions_A": [[1.268, 0.003, 1.884], [3.229, 0.0, 1.921], [3.873, 1.57, 0.934], [0.661, 1.59, 0.929], [1.277, 4.778, 4.734], [3.254, 4.781, 4.737], [3.874, 6.358, 3.767], [0.677, 0.003, 3.747], [1.29, 3.184, 1.885], [3.268, 3.181, 1.906], [3.877, 4.794, 0.941], [0.665, 4.779, 0.928], [1.287, 1.589, 4.734], [3.266, 1.578, 4.737], [3.87, 3.183, 3.783], [0.668, 3.182, 3.755], [6.464, 6.357, 1.899], [8.447, 6.361, 1.91], [9.049, 1.601, 0.937], [5.849, 1.594, 0.93], [6.453, 4.772, 4.72], [8.433, 4.77, 4.737], [9.064, 0.002, 3.781], [5.833, 0.013, 3.764], [6.441, 3.188, 1.896], [8.406, 3.182, 1.908], [9.056, 4.76, 0.932], [5.852, 4.769, 0.92], [6.456, 1.598, 4.726], [8.418, 1.591, 4.738], [9.058, 3.176, 3.763], [5.847, 3.174, 3.754], [1.268, 3.185, 7.549], [3.229, 3.182, 7.586], [3.873, 4.752, 6.599], [0.661, 4.772, 6.594], [1.277, 1.596, 10.399], [3.254, 1.599, 10.402], [3.874, 3.176, 9.432], [0.677, 3.185, 9.412], [1.29, 0.002, 7.55], [3.268, 6.363, 7.571], [3.877, 1.612, 6.606], [0.665, 1.597, 6.593], [1.287, 4.771, 10.399], [3.266, 4.76, 10.402], [3.87, 0.001, 9.448], [0.668, 6.364, 9.42], [6.464, 3.175, 7.564], [8.447, 3.179, 7.575], [9.049, 4.783, 6.602], [5.849, 4.776, 6.595], [6.453, 1.59, 10.385], [8.433, 1.588, 10.402], [9.064, 3.184, 9.446], [5.833, 3.195, 9.429], [6.441, 0.006, 7.561], [8.406, 6.364, 7.573], [9.056, 1.578, 6.597], [5.852, 1.587, 6.585], [6.456, 4.78, 10.391], [8.418, 4.773, 10.403], [9.058, 6.358, 9.428], [5.847, 6.356, 9.419], [1.203, 6.346, 13.318], [3.155, 6.271, 13.384], [3.941, 1.6, 12.311], [0.584, 1.587, 12.438], [1.236, 4.772, 16.246], [3.408, 4.783, 16.088], [3.909, 0.042, 15.173], [0.582, 0.121, 15.139], [1.212, 3.212, 13.302], [3.178, 3.301, 13.387], [3.839, 4.791, 12.302], [0.651, 4.788, 12.251], [1.278, 1.584, 16.22], [3.275, 1.594, 16.24], [3.905, 3.152, 15.187], [0.582, 3.054, 15.134], [6.514, 6.328, 13.296], [8.476, 6.311, 13.299], [8.971, 1.586, 12.31], [6.116, 1.585, 12.254], [6.503, 4.773, 16.163], [8.488, 4.767, 16.218], [8.994, 0.031, 15.201], [5.891, 0.01, 15.166], [6.497, 3.211, 13.296], [8.455, 3.209, 13.303], [9.054, 4.75, 12.262], [5.824, 4.773, 12.271], [6.434, 1.592, 16.224], [8.396, 1.586, 16.254], [8.992, 3.141, 15.195], [5.886, 3.172, 15.17], [1.203, 3.164, 19.158], [3.155, 3.089, 19.225], [3.941, 4.782, 18.151], [0.584, 4.769, 18.278], [1.236, 1.59, 22.087], [3.408, 1.601, 21.929], [3.909, 3.224, 21.013], [0.582, 3.303, 20.979], [1.212, 0.03, 19.142], [3.178, 0.119, 19.227], [3.839, 1.609, 18.142], [0.651, 1.606, 18.091], [1.278, 4.766, 22.06], [3.275, 4.776, 22.08], [3.905, 6.334, 21.027], [0.582, 6.236, 20.974], [6.514, 3.146, 19.136], [8.476, 3.129, 19.139], [8.971, 4.768, 18.151], [6.116, 4.767, 18.094], [6.503, 1.591, 22.004], [8.488, 1.585, 22.058], [8.994, 3.213, 21.041], [5.891, 3.192, 21.006], [6.497, 0.029, 19.136], [8.455, 0.027, 19.143], [9.054, 1.568, 18.103], [5.824, 1.591, 18.112], [6.434, 4.774, 22.064], [8.396, 4.768, 22.094], [8.992, 6.323, 21.035], [5.886, 6.354, 21.01]]}, "superlattice_after_relaxing": {"cell_A": [[10.362, 0.0, 0.0], [0.0, 6.364, 0.0], [0.0, 0.0, 23.01]], "symbols": ["Mg", "O", "Zn", "O", "Zn", "O", "Mg", "O", "Zn", "O", "Zn", "O", "Zn", "O", "Zn", "O", "Zn", "O", "Zn", "O", "Zn", "O", "Zn", "O", "Mg", "O", "Zn", "O", "Mg", "O", "Zn", "O", "Mg", "O", "Zn", "O", "Zn", "O", "Mg", "O", "Zn", "O", "Zn", "O", "Zn", "O", "Zn", "O", "Zn", "O", "Zn", "O", "Zn", "O", "Zn", "O", "Mg", "O", "Zn", "O", "Mg", "O", "Zn", "O", "Mg", "O", "Cd", "O", "Cd", "O", "Zn", "O", "Zn", "O", "Zn", "O", "Zn", "O", "Zn", "O", "Zn", "O", "Zn", "O", "Zn", "O", "Zn", "O", "Zn", "O", "Mg", "O", "Zn", "O", "Zn", "O", "Mg", "O", "Cd", "O", "Cd", "O", "Zn", "O", "Zn", "O", "Zn", "O", "Zn", "O", "Zn", "O", "Zn", "O", "Zn", "O", "Zn", "O", "Zn", "O", "Zn", "O", "Mg", "O", "Zn", "O", "Zn", "O"], "positions_A": [[1.26, -0.026, 1.925], [3.222, -0.007, 1.907], [3.931, 1.571, 0.983], [0.58, 1.586, 1.125], [1.272, 4.772, 4.77], [3.25, 4.778, 4.71], [3.865, 6.352, 3.751], [0.669, -0.016, 3.778], [1.278, 3.208, 1.931], [3.262, 3.191, 1.888], [3.848, 4.794, 0.886], [0.683, 4.78, 0.893], [1.275, 1.58, 4.749], [3.261, 1.572, 4.719], [3.867, 3.18, 3.765], [0.657, 3.187, 3.794], [6.464, 6.345, 1.887], [8.436, 6.339, 1.896], [8.989, 1.604, 0.926], [5.905, 1.602, 0.916], [6.448, 4.774, 4.713], [8.424, 4.774, 4.738], [9.055, 0.005, 3.769], [5.822, 0.017, 3.752], [6.445, 3.212, 1.875], [8.397, 3.209, 1.896], [9.063, 4.76, 0.886], [5.826, 4.775, 0.88], [6.447, 1.601, 4.724], [8.407, 1.592, 4.737], [9.046, 3.179, 3.754], [5.847, 3.175, 3.735], [1.263, 3.182, 7.561], [3.222, 3.195, 7.552], [3.877, 4.748, 6.562], [0.646, 4.762, 6.616], [1.21, 1.588, 10.368], [3.176, 1.598, 10.202], [3.864, 3.201, 9.388], [0.666, 3.214, 9.415], [1.281, -0.011, 7.566], [3.264, 6.345, 7.537], [3.866, 1.609, 6.593], [0.66, 1.592, 6.614], [1.304, 4.764, 10.451], [3.298, 4.753, 10.454], [3.869, -0.03, 9.408], [0.654, 6.321, 9.426], [6.454, 3.171, 7.574], [8.434, 3.178, 7.585], [9.036, 4.783, 6.605], [5.853, 4.777, 6.596], [6.508, 1.591, 10.373], [8.483, 1.589, 10.418], [9.055, 3.212, 9.455], [5.824, 3.194, 9.45], [6.432, 0.004, 7.574], [8.392, 6.363, 7.585], [9.047, 1.575, 6.602], [5.846, 1.582, 6.587], [6.434, 4.77, 10.443], [8.394, 4.77, 10.462], [9.044, 6.329, 9.443], [5.852, 6.347, 9.443], [1.23, 6.375, 13.272], [3.173, 6.284, 13.398], [3.881, 1.592, 12.231], [0.677, 1.579, 12.246], [1.233, 4.771, 16.197], [3.411, 4.777, 16.117], [3.915, 0.036, 15.192], [0.596, 0.136, 15.091], [1.229, 3.177, 13.258], [3.193, 3.277, 13.396], [3.872, 4.788, 12.356], [0.641, 4.789, 12.294], [1.281, 1.579, 16.21], [3.278, 1.591, 16.254], [3.91, 3.149, 15.199], [0.595, 3.035, 15.093], [6.514, 6.348, 13.326], [8.485, 6.343, 13.302], [9.04, 1.595, 12.315], [6.056, 1.59, 12.294], [6.508, 4.774, 16.18], [8.503, 4.771, 16.21], [9.008, 0.037, 15.201], [5.897, 0.011, 15.194], [6.502, 3.199, 13.327], [8.47, 3.198, 13.304], [9.053, 4.765, 12.303], [5.856, 4.775, 12.323], [6.447, 1.592, 16.238], [8.412, 1.59, 16.254], [9.004, 3.142, 15.196], [5.893, 3.172, 15.197], [1.219, 3.16, 19.144], [3.164, 3.068, 19.261], [3.926, 4.781, 18.192], [0.616, 4.767, 18.254], [1.293, 1.596, 22.106], [3.472, 1.596, 22.105], [3.913, 3.182, 21.057], [0.586, 3.27, 20.964], [1.215, 0.034, 19.135], [3.18, 0.138, 19.26], [3.849, 1.608, 18.148], [0.652, 1.61, 18.08], [1.263, 4.762, 22.012], [3.252, 4.775, 22.021], [3.905, 6.37, 21.062], [0.585, 6.27, 20.974], [6.517, 3.154, 19.136], [8.481, 3.141, 19.12], [8.993, 4.776, 18.139], [6.104, 4.774, 18.102], [6.444, 1.59, 22.033], [8.437, 1.592, 22.038], [8.996, 3.197, 21.021], [5.889, 3.19, 20.998], [6.506, 0.034, 19.133], [8.468, 0.036, 19.122], [9.057, 1.583, 18.097], [5.833, 1.597, 18.118], [6.447, 4.783, 22.026], [8.411, 4.774, 22.042], [8.994, 6.352, 21.017], [5.882, 6.365, 20.995]]}, "run_times": ["r²SCAN+rVV10 relaxation of a strained layer in VASP, 2 runs (32 atoms): 1,866 to 2,134 s each on 16 vCPUs (AMD EPYC, Intel Xeon).", "r²SCAN and HSE06 levels of a strained layer in VASP, 2 runs (32 atoms): 2,893 to 3,531 s each on 16 vCPUs (AMD EPYC, Intel Xeon).", "r²SCAN levels of a strained layer, without and with spin–orbit coupling, in VASP, 2 runs (32 atoms): 782 to 1,080 s each on 16 vCPUs (AMD EPYC, Intel Xeon).", "r²SCAN relaxation of the superlattice in VASP (128 atoms): 2,470 s on 60 vCPUs (AMD EPYC)."]}